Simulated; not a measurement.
{"formula": "Ir6ZnGa5", "space_group": "Cmmm", "property": "optical response and colour of a metal", "method": {"name": "r²SCAN", "program": "dft", "known_error": "In our tests on 21 metals, its reflectance near 633 nm missed the measured one by 4 percentage points in the median, but by 19 to 28 in copper, TiN and AuAl₂, and in an earlier test by 38 in VN."}, "notes": ["The spectrum is that of independent particles, without local fields or spin–orbit coupling. The free electrons' damping isn't calculated, but taken as 0.1 eV. The transitions between bands are smeared by 0.1 eV, and their lifetimes, which would smooth peaks and dips, are left out.", "A reflectance is a flat surface's at normal incidence, and the colour is that of its mirror reflection in daylight. They and ε are means over polarisations. The film is free-standing and has that mean ε, and the sunlight is AM1.5G. The sphere is far smaller than the wavelength, and a value for a range is a mean over photon energy.", "The lowest plasmon is taken as the first energy at which ε₁ rises through zero with an ε₂ under 2, or under 5 if that zero is sharp. The strongest peak of energy loss can lie far higher. Over 8 eV ε₁ often grazes zero, so the plasmon can be many eV wide, and another zero could have counted. Its energy hasn't been tested against measurement."], "structure": {"cell": {"a": 4.267, "b": 12.807, "c": 6.035}, "sites": [["Ir", "4k", 0, 0, 0.2544], ["Ir", "8n", 0, 0.3316, 0.2503], ["Zn", "2b", 0.5, 0, 0], ["Ga", "2c", 0.5, 0, 0.5], ["Ga", "4i", 0, 0.1634, 0], ["Ga", "4j", 0, 0.1669, 0.5]], "relaxed_in": "r²SCAN", "starting_structure": "a guess, made by putting other elements into a known structure and scaling its cell"}, "values": {"unscreened_plasma_energy_of_free_electrons_eV": 5.14, "polarisation_of_plasmon_and_onset": "none, as they are those of the mean ε", "lowest_plasmon_eV": 19.89, "interband_onset_eV": null, "reflectance_percent": {"450 nm": 46, "550 nm": 46, "633 nm": 49, "650 nm": 49}, "permittivity_at_633_nm": {"ε1": 3.2, "ε2": 17}, "interband_ε2": {"0.5 eV": 12, "0.75 eV": 16, "1 eV": 23, "1.25 eV": 23, "1.5 eV": 20, "2 eV": 17, "3 eV": 13, "5 eV": 6.8}, "colour_CIELAB": {"L*": 74, "a*": 1, "b*": 1, "C*": 2}, "sunlight_absorbed_by_an_opaque_piece_percent": 47, "daylight_through_a_10_nm_film_percent": 28, "width_of_hyperbolic_range_eV": 0.0, "absorption_of_a_small_sphere_in_water_um2_per_um3": {"400 to 700 nm": 14, "700 to 1350 nm": 6.1}, "mean_interband_ε2_from_800_to_2500_nm": 20}, "ground_state": {"method": "r²SCAN", "program": "dft", "energy_above_hull_meV_per_atom": 0, "magnetic_order": "none"}, "notes_on_the_results": {"notes": ["The free electrons' plasma energy is 5.14 eV (5.2 along a, 5.1 along b and 5.1 along c). The mean ε₁ first rises through zero at 0.96 eV, but with an ε₂ of 25 that is too damped to count as a plasmon. The lowest zero that is sharp, or has little loss, is the plasmon at 19.89 eV.", "Up to 8 eV, the mean ε₂ of the transitions between bands has local peaks of 25 at 1.1 eV and 15 at 3.8 eV. It is already over 1 at 0.3 eV, the lowest energy that is looked at, so no onset is given. A clear window, in which it stays under 1 just above the plasmon, is looked for only where the plasmon lies under 5 eV.", "The absorption of a small sphere of it in water has no strong, clear peak between 0.5 and 5 eV, but rises to 59 μm² per μm³ by 5 eV. The sphere's plasmon needs ε₁ near −3.5 and a small ε₂.", "From 7.83 eV to 7.95 eV, ε₁ is negative for one polarisation and positive for another, and that is the widest of several such stretches. But to count as hyperbolic it has to be larger in size than ε₂ in both, and no such range is 0.05 eV wide. Within that stretch it comes nearest at 7.92 eV, where ε is −0.26 + 11i along a, −0.13 + 11i along b and 0.26 + 11i along c.", "The remaining notes are on the crystal's structure and ground state.", "Spin–orbit coupling takes the ground state's density of states at the Fermi level from 0.14 to 0.11 per eV per atom."]}, "run_times": {"this_property": ["r²SCAN single point with independent-particle optics (12 atoms, 360 k-points, 180-point k-mesh for the optics, 172 bands, k·p interpolation between the k-points): 2.2 min on 4 vCPUs (AMD EPYC)."]}}